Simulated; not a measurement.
{"material": "P4/mmm MnIr(112) on Pm-3m MgPd(110)", "family": "joints between two conductors", "design": {"substrate": "MgPd", "film": "MnIr", "fit": 1}, "method": "One abrupt interface between two stoichiometric slabs in vacuum, at 0 K, with the film strained to the substrate. Indices are on the axes of each space group's standard setting. Each crystal was relaxed beforehand in r²SCAN+rVV10 in VASP. The learned potential PET-MAD ranked its faces and endings, and with D3 chose the arrangement, and but for magnetic metals and some other magnets set the film's thinning and inner displacements and each slab's far face, which DFT holds as they are. r²SCAN+rVV10 in our DFT code (PAW, 480 eV, dipole correction) relaxed up to 6 Å on each side of the interface, and the same atoms of each slab alone, for up to three pairs of endings. The values are those of the pair with the highest work of separation less the cost of its two cuts, which is the potential's less what the bare slabs gain in DFT.", "check_against_measurements": {"summary": "The works were compared with published values for 30 pairs. The 6 pairs of solid elements, whose values rest on estimated surface energies, were 0.27 J/m² off (root mean square), but the 24 of a metal on a carbide, nitride or boride, mostly measured as liquid drops and then raised by 28% (the median by which the solid metals' calculated surface energies exceed their liquids' measured surface tensions), were 1.3 J/m² too high on average, and their differences hardly beat predicting none (1.15 against 1.26 J/m²). The work functions of 41 faces, nearly all of elements, were 0.31 eV off, and 0.11 eV too low on average. Works between other compounds, and the distance, are unchecked. About a fifth of the library was added after this comparison: most of its magnets, ordered alloys and semimetals, every crystal of over 24 atoms, and those with Pr, Nd or a noble gas.", "properties": {"work of separation": {"bar": "missed, with an error in a change of 1.18 J/m², against a bar of 0.45 and 1.44 for predicting no change", "least_change_taken_as_resolved": "1.45 J/m²"}, "contact potential": {"bar": "missed, with an error in a change of 0.41 eV, against a bar of 0.30 and 0.82 for predicting no change", "least_change_taken_as_resolved": "0.45 eV"}}}, "warnings": ["r²SCAN often makes a magnetic metal's moments too large, as it may MnIr's.", "Nothing tests how far the two crystals would react in time, or whether this interface could be grown. Other faces, endings or oxygen contents can give very different values."], "caution": "Some of these results are doubtful; see the notes after them.", "substrate": {"formula": "MgPd", "space_group": "Pm-3m", "lattice_lengths_A": [3.142, 3.142, 3.142], "face": "(110)", "cells_in_the_ending": 1, "outer_planes_before_relaxing": "MgPd, MgPd at 2.2 Å", "on_the_relaxed_bare_face": "each element's outermost atom lies at a depth of 0.0 Å for Mg and 0.3 Å for Pd", "bare_work_function_eV": 4.19}, "film": {"formula": "MnIr", "space_group": "P4/mmm", "lattice_lengths_A": [2.728, 2.728, 3.598], "face": "(112)", "cells_in_the_ending": 1, "outer_planes_before_relaxing": "MnIr, MnIr at 1.3 Å, MnIr at 2.6 Å", "on_the_relaxed_bare_face": "each element's outermost atom lies at a depth of 0.0 Å for Mn and 0.2 Å for Ir", "note": "The lattice lengths are the unstrained crystal's, and the bare levels the strained film's.", "bare_work_function_eV": 4.3}, "fit": "2 cells of MnIr(112) on 3 of MgPd(110), with [11-1] along [1-11], in 41.9 Å² and 72 atoms; the film is strained by +3.2% and −0.3% in the plane and −1.6% along its normal", "values": {"work_of_separation_J_per_m2": 3.02, "shortest_distance_across_A": 2.54, "contact_potential_eV": 0.11}, "standard_errors": {}, "definitions": {"work_of_separation_J_per_m2": "The energy to part the interface into two relaxed slabs, with the film still strained.", "shortest_distance_across_A": "The shortest distance between an atom of the substrate and one of the film.", "contact_potential_eV": "The film's work function less the substrate's, on the bare faces that join."}, "search": ["the learned potential PET-MAD, with D3's dispersion, relaxed 32 placings, and has a work of separation of 3.65 J/m² for this one", "MgPd ends, before relaxing and in one cell of its face, in MgPd, MgPd at 2.2 Å", "MnIr ends, before relaxing and in one cell of its face, in MnIr, MnIr at 1.3 Å, MnIr at 2.6 Å", "MnIr's (112) is (101) on the fcc-like axes that are often used for it", "the potential has no spin, and was given V in place of Mn", "in the search, magnetic MnIr kept its bulk's structure throughout"], "other_endings": [], "bonding": "shortest distance across 2.54 Å (Ir–Mg, the film's atom first); contacts within 1.17 times their covalent radii and 0.7 Å of both atoms' shortest: Ir–Mg 16.7 per nm² at 2.54–3.10 Å, Mn–Pd 11.9 per nm² at 2.55–2.86 Å, Mn–Mg 9.5 per nm² at 2.83–3.21 Å, Ir–Pd 9.5 per nm² at 2.83–3.20 Å", "magnetism": ["bulk MnIr is antiferromagnetic, with 3.4 µB on Mn, which came lowest from 6 collinear starts in VASP's r²SCAN before it was relaxed, by 252 meV for each magnetic atom; longer and non-collinear orders weren't tried, and the real crystal's may differ", "in our DFT code's spheres, which differ from VASP's, its magnetic atoms nearest the interface have 3.7 to 3.8 µB on Mn, against 4.0 µB on Mn at the bare face; inside the slab they have 3.4 µB on Mn", "MnIr's cells are counted as magnetic ones, and its slab's moments needn't cancel", "with spins started as in the bulk, the joined cell has 8.0 µB, and its parts 7.7"], "moments_of_the_structures_atoms_bohr_magnetons": [-0.0, -0.0, -0.0, -0.0, -0.0, 0.0, -0.0, -0.0, -0.0, -0.01, -0.01, 0.03, -0.0, -0.0, -0.0, -0.01, -0.0, -0.0, -0.0, -0.0, -0.0, 0.02, -0.01, 0.05, -0.0, -0.0, -0.0, -0.0, -0.0, -0.0, -0.0, -0.01, -0.0, 0.01, 0.0, 0.03, 4.0, 0.02, -3.59, 0.06, 3.41, -0.02, -3.43, 0.01, 3.37, -0.02, -3.44, 0.01, 3.5, -0.05, -3.57, 0.02, 3.8, 0.0, 3.99, 0.02, -3.6, 0.06, 3.42, -0.02, -3.43, 0.0, 3.38, -0.02, -3.44, 0.01, 3.42, -0.03, -3.55, 0.01, 3.66, -0.06], "structure": {"cell_A": [[3.142, 4.444, 0.0], [-6.284, 4.444, 0.0], [0.0, 0.0, 38.4]], "symbols": "Mg Pd Mg Pd Mg Pd Mg Pd Mg Pd Mg Pd Mg Pd Mg Pd Mg Pd Mg Pd Mg Pd Mg Pd Mg Pd Mg Pd Mg Pd Mg Pd Mg Pd Mg Pd Mn Ir Mn Ir Mn Ir Mn Ir Mn Ir Mn Ir Mn Ir Mn Ir Mn Ir Mn Ir Mn Ir Mn Ir Mn Ir Mn Ir Mn Ir Mn Ir Mn Ir Mn Ir", "substrate_atoms": 36, "positions_from_the_learned_potential_A": [[-3.14, 6.67, 7.42], [-1.57, 4.44, 7.65], [-3.14, 4.44, 9.74], [-1.57, 6.66, 9.71], [-3.14, 6.67, 11.93], [-1.57, 4.44, 11.93], [-3.23, 4.42, 14.17], [-1.64, 6.61, 14.14], [-3.19, 6.62, 16.57], [-1.64, 4.38, 16.24], [-2.83, 4.12, 18.75], [-1.49, 6.53, 18.65], [-0.0, 2.22, 7.42], [-4.71, 4.44, 7.65], [-3.14, 8.89, 9.74], [-4.71, 6.66, 9.71], [0.0, 2.22, 11.93], [-4.71, 4.44, 11.93], [-6.21, 4.44, 14.15], [-4.64, 6.69, 14.13], [0.08, 2.24, 16.17], [-4.78, 4.39, 16.6], [0.91, 1.45, 18.96], [2.4, 3.71, 19.07], [-3.14, 2.22, 7.42], [1.57, 4.44, 7.65], [0.0, 4.44, 9.74], [-1.57, 2.22, 9.71], [-3.14, 2.22, 11.93], [1.57, 4.44, 11.93], [0.01, 4.44, 14.11], [-1.58, 2.22, 14.09], [-0.08, 6.64, 16.27], [1.67, 4.48, 16.25], [0.02, 4.43, 18.23], [-1.46, 2.06, 18.23], [0.87, 5.19, 30.98], [-0.7, 2.96, 30.98], [-3.0, 3.04, 29.69], [-1.43, 5.26, 29.69], [-0.59, 3.12, 28.39], [0.98, 5.34, 28.39], [-1.32, 5.42, 27.1], [-2.89, 3.2, 27.1], [1.09, 5.5, 25.8], [-0.48, 3.27, 25.8], [-2.78, 3.35, 24.51], [-1.21, 5.57, 24.51], [-0.37, 3.43, 23.21], [1.2, 5.65, 23.21], [-1.1, 5.73, 21.92], [-2.67, 3.51, 21.92], [-1.83, 1.36, 20.62], [-0.26, 3.58, 20.62], [-2.27, 7.41, 30.98], [-3.84, 5.19, 30.98], [0.14, 0.82, 29.69], [1.71, 3.04, 29.69], [-3.73, 5.34, 28.39], [-2.16, 7.56, 28.39], [1.82, 3.2, 27.1], [0.25, 0.98, 27.1], [-2.05, 7.72, 25.8], [-3.62, 5.5, 25.8], [0.36, 1.13, 24.51], [1.93, 3.35, 24.51], [-3.51, 5.65, 23.21], [-1.94, 7.87, 23.21], [2.04, 3.51, 21.92], [0.47, 1.28, 21.92], [-4.97, 3.58, 20.62], [-3.4, 5.81, 20.62]], "relaxed_positions_A": [[-3.14, 6.67, 7.42], [-1.57, 4.44, 7.65], [-3.14, 4.44, 9.74], [-1.57, 6.66, 9.71], [-3.14, 6.67, 11.93], [-1.57, 4.44, 11.93], [-3.22, 4.41, 14.2], [-1.64, 6.61, 14.15], [-3.2, 6.62, 16.64], [-1.66, 4.39, 16.3], [-2.84, 4.13, 18.86], [-1.44, 6.49, 18.69], [-0.0, 2.22, 7.42], [-4.71, 4.44, 7.65], [-3.14, 8.89, 9.74], [-4.71, 6.66, 9.71], [0.0, 2.22, 11.93], [-4.71, 4.44, 11.93], [-6.22, 4.45, 14.16], [-4.63, 6.69, 14.14], [0.09, 2.24, 16.2], [-4.78, 4.37, 16.62], [0.9, 1.44, 19.04], [2.42, 3.69, 19.04], [-3.14, 2.22, 7.42], [1.57, 4.44, 7.65], [0.0, 4.44, 9.74], [-1.57, 2.22, 9.71], [-3.14, 2.22, 11.93], [1.57, 4.44, 11.93], [0.0, 4.44, 14.14], [-1.58, 2.23, 14.1], [-0.08, 6.63, 16.3], [1.68, 4.47, 16.25], [0.05, 4.4, 18.27], [-1.46, 2.06, 18.21], [0.85, 5.18, 31.02], [-0.72, 2.96, 31.02], [-3.02, 3.04, 29.73], [-1.45, 5.26, 29.73], [-0.61, 3.12, 28.43], [0.96, 5.34, 28.43], [-1.34, 5.42, 27.14], [-2.91, 3.2, 27.14], [1.07, 5.49, 25.84], [-0.5, 3.27, 25.84], [-2.8, 3.36, 24.49], [-1.22, 5.58, 24.52], [-0.38, 3.44, 23.23], [1.19, 5.66, 23.24], [-1.08, 5.72, 21.86], [-2.67, 3.53, 21.87], [-1.9, 1.31, 20.61], [-0.36, 3.5, 20.61], [-2.29, 7.41, 31.02], [-3.86, 5.18, 31.02], [0.12, 0.82, 29.73], [1.69, 3.04, 29.73], [-3.75, 5.34, 28.43], [-2.18, 7.56, 28.43], [1.8, 3.2, 27.14], [0.23, 0.97, 27.14], [-2.07, 7.72, 25.84], [-3.64, 5.49, 25.84], [0.35, 1.13, 24.51], [1.92, 3.36, 24.52], [-3.54, 5.63, 23.23], [-1.97, 7.86, 23.24], [1.99, 3.55, 21.85], [0.46, 1.3, 21.89], [-4.95, 3.63, 20.7], [-3.35, 5.91, 20.7]], "largest_force_eV_per_A": 0.065}, "notes_on_the_results": {"warnings": ["The joined cell has rearranged, moving an atom of Pd in MgPd by 1.8 Å, and another search could end elsewhere."]}, "run_times": ["structure search with the learned potential PET-MAD and D3 (72 atoms): 81 s on 16 vCPUs (Intel Xeon).", "r²SCAN+rVV10 relaxation of a slab in our DFT code, 3 runs (36 to 72 atoms): 127 to 853 s each on 16 vCPUs (Intel Xeon).", "r²SCAN+rVV10 single point of a slab in our DFT code, 3 runs (36 to 72 atoms): 55 to 425 s each on 16 vCPUs (Intel Xeon)."]}